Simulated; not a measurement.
{"step": "C2H6* → 2 CH3*", "face": "ε-TaN(10-11)", "about": "Part of a network of reactions for the thermal atomic layer deposition of TaN on itself. The slab was cut from the crystal at rev-vdW-DF2's lattice (a = 5.210, c = 2.913 Å), and is 9.2 Å thick, with its lowest 58% of atoms held and N outermost. In rev-vdW-DF2 it had the lowest surface energy of 12 endings with the film's own formula, of 4 low-index faces that aren't polar, each in its smallest cell. In rev-vdW-DF2's tests of this slab with Cl, CO and an adatom, a finer k-mesh than the energies' moved an energy of adsorption by up to 0.02 eV (0.7%), a wider cell (where the site was the same) by 0.006 eV (0.3%), and more held layers by 0.03 eV (1.1%), where the percentages are of those energies' mean size. Vibrations are taken on a rigid slab, so by the reduced mass the stretch of a bond to one of its N, other than H's, can be a quarter or more too low. The film is taken to be this form of the crystal, though it may grow in another, or be amorphous.", "method": "Plane-wave PAW DFT in our DFT code. rev-vdW-DF2 made the structures and vibrations, from starts that learned potentials proposed, and r²SCAN+rVV10, optB88-vdW and RPBE are single points on those structures. optB88-vdW is close kin to rev-vdW-DF2, so their agreement shows little, and RPBE has no dispersion, so it binds large fragments too weakly. A star marks what is adsorbed. Each fragment is alone in its cell on a clean face, where a film that grows is crowded and rough. Energies are electronic, with no zero-point energy unless they say so. The slab is Ta48N48, with its lowest 56 atoms held, in a cell of 1.12 nm² by 27.5 Å, with a dipole correction. Its k-mesh is 2×2 shifted for structures and 3×3 shifted for energies, which are extrapolated from a Gaussian smearing of 0.2 eV. Each energy had a search for lower electronic states. rev-vdW-DF2's also tested for a magnet, and the other methods have spin only where it found one. Wavenumbers are with the slab held still, so by the reduced mass the stretch of a bond to one of its atoms is too low, by up to about half where that atom is much the lighter. Reactants and products are each at their lowest found, and apart, from runs that aren't among those timed here. Free molecules and solids were relaxed in rev-vdW-DF2 too, in cells and meshes of their own, and each method has one cutoff for them and the slab. Atoms count as bonded within 1.22 times the sum of their covalent radii plus 0.1 Å, and hollows of different stacking aren't told apart.", "search": "The learned potential PET-MAD began 18 scans and 40 guesses with the bonds half made, and refined the lowest, which it also tried at 24 other places. Another learned potential climbed from 32 copies of the lowest tops. DFT tried 1 of the lowest paths, and a lower one may exist. Moves between sites and conformers are taken to be faster than the step. One calculator jumped between all these structures, which is the likely cause of any warning on its trajectory's energy.", "known_errors": ["Against 15 barriers of small molecules on Ru, Rh, Ir and NiAl, derived from measurements (three are those of functionals that match molecular beams, one of them RPBE), the mean absolute error was 0.41 eV (46% of the mean size) in rev-vdW-DF2, 0.50 (55%) in r²SCAN+rVV10, 0.35 (39%) in optB88-vdW and 0.16 (18%) in RPBE. On average rev-vdW-DF2 put the 7 from the gas 0.56 eV (77%) too low, the 5 splittings on the surface 0.29 eV (31%) too low and the 3 recombinations 0.28 eV (22%) too high. In rev-vdW-DF2, 29 differences between them of over 0.2 eV (0.87 on average) were 58% off, and 86% had the right sign. So rev-vdW-DF2 missed our pass mark (0.2 eV and 25%, with differences under 50% off and 85% right in sign). RPBE met it. Trends between faces are barely tested. No measured case had a halogen, a precursor or a large ligand, or was on Mo or a silicide.", "A random 162 steps were searched again on PET-MAD alone, about three times as hard and from another seed. In rev-vdW-DF2 its top was over 0.1 eV lower (about 14% of a typical barrier) in 24, and that much higher in 11. Only 10 of the lower ones were converged saddles that lead to the products, and those were at most 0.5 eV lower.", "As a test of the program alone, VASP made r²SCAN+rVV10 single points on the same structures for 1099 steps of smaller fragments without spin. Its barriers differed from our DFT code's by a mean 0.004 eV (0.6% of their mean size), and by at most 0.03."], "outcome": "The top is a saddle that was converged on DFT's forces, with a negative curvature along its mode. DFT relaxations from its two sides gave the structures before and after it. Those could stop at 0.05 eV/Å, so either may be a shelf and no true minimum.", "top_above_the_reactants_eV": {"rev-vdW-DF2": 1.77, "r²SCAN+rVV10": 1.83, "optB88-vdW": 1.8, "RPBE": 2.06, "range": "0.29 eV, 16% of their mean size (0.06 eV without RPBE)"}, "top_above_the_free_molecule_eV": {"rev-vdW-DF2": 1.2, "r²SCAN+rVV10": 1.14, "optB88-vdW": 1.18, "RPBE": 2.04, "range": "0.90 eV, 65% of their mean size (0.06 eV without RPBE)", "signs": "agree"}, "reaction_energy_eV": {"rev-vdW-DF2": -0.71, "r²SCAN+rVV10": -0.9, "optB88-vdW": -0.82, "RPBE": -0.69, "range": "0.21 eV, 27% of their mean size (0.19 eV without RPBE)", "signs": "agree"}, "rates": {"about": "By transition-state theory, at kT/h over the highest in free energy of the top and the two sides, with no tunnelling, diffusion or count of equivalent paths. Where two fragments meet, a constant is per site, and is to be multiplied by both coverages. The adsorbate's atoms vibrate harmonically on a rigid slab, with imaginary modes and those under 50 cm⁻¹ raised to that, which understates the entropy of what is loosely bound.", "°C": [200, 300, 400], "forward": {"rev-vdW-DF2_zero_point_change_to_the_top_eV": -0.18, "rev-vdW-DF2_prefactor_over_the_top_at_300_°C_per_s": "1.3e+12", "log10_rate_constant_per_s": {"rev-vdW-DF2": [-5.0, -1.9, 0.2], "r²SCAN+rVV10": [-5.6, -2.5, -0.2], "optB88-vdW": [-5.2, -2.1, 0.1], "RPBE": [-8.0, -4.4, -1.9], "range": [3.0, 2.5, 2.1], "range_without_RPBE": [0.6, 0.6, 0.4]}}, "backward": {"rev-vdW-DF2_zero_point_change_to_the_top_eV": 0.01, "rev-vdW-DF2_prefactor_over_the_top_at_300_°C_per_s": "7.7e+11", "log10_rate_constant_per_s": {"rev-vdW-DF2": [-14.7, -10.1, -6.9], "r²SCAN+rVV10": [-17.3, -12.2, -8.7], "optB88-vdW": [-16.0, -11.2, -7.8], "RPBE": [-17.5, -12.4, -8.8], "range": [2.8, 2.3, 1.9], "range_without_RPBE": [2.6, 2.1, 1.8]}}, "from_the_gas": {"about": "Of an ideal gas that is trapped at every collision, and then either leaves or takes this step, on 15 sites a nm².", "collisions_per_site_and_s_at_10_Pa": [15000.0, 13000.0, 12000.0], "log10_chance_per_collision": {"rev-vdW-DF2": [-14.6, -12.5, -10.9], "r²SCAN+rVV10": [-14.0, -12.0, -10.6], "optB88-vdW": [-14.4, -12.3, -10.8], "RPBE": [-23.6, -19.9, -17.3], "range": [9.6, 7.9, 6.7], "range_without_RPBE": [0.6, 0.5, 0.3]}}}, "in_rev-vdW-DF2": {"apart": {"C2H6*": "C to 1 Ta; H to 1 Ta", "CH3*": "C to 1 Ta"}, "along_the_path": {"before": {"eV_against_the_top_on_the_structures_mesh": -1.73, "parting_C1–C5_Å": 1.52, "bonded": "C to 1 Ta"}, "top": {"eV_against_the_top_on_the_structures_mesh": 0.0, "parting_C1–C5_Å": 2.03, "bonded": "C to 1 Ta (×2); H to 1 Ta"}, "after": {"eV_against_the_top_on_the_structures_mesh": -1.94, "parting_C1–C5_Å": 2.89, "bonded": "C to 2 Ta; C to 1 Ta"}}, "at_the_top": {"bonds_to_the_slab_Å": {"C1–Ta(s)": [2.46], "C5–Ta(s)": [2.22], "H7–Ta(s)": [2.1]}, "own_bonds_Å": {"C1–H2": 1.13, "C1–H3": 1.1, "C1–H4": 1.1, "C5–H6": 1.09, "C5–H7": 1.18, "C5–H8": 1.09}, "bader_charge_e": -0.44, "bader_charges_e": {"C1": -0.27, "H2": -0.05, "H3": 0.04, "H4": 0.04, "C5": -0.27, "H6": 0.05, "H7": -0.04, "H8": 0.05}, "work_function_eV": {"clean": 4.28, "with_it": 3.82}, "d_band_centre_of_the_bonded_atoms_when_clean_eV": 0.78, "largest_move_of_a_slab_atom_Å": 0.17, "wavenumbers_cm-1": "579i 85 107 176 276 304 369 467 586 705 802 870 1160 1238 1293 1326 1382 1400 2071 2490 2977 3015 3044 3098", "structure_Å": "C1 0.00 0.00 1.51; H2 -0.30 -0.84 0.81; H3 -0.71 -0.08 2.34; H4 1.02 -0.17 1.88; C5 -0.49 1.96 1.66; H6 -1.55 1.88 1.90; H7 -0.36 2.95 1.02; H8 0.14 2.11 2.54; Ta(s) 0.17 1.51 -0.42"}}, "notes": ["No barrier was sought between the gas and its adsorbed state."], "run_times": ["a search for a fragment's poses with the learned potential PET-MAD (104 atoms): 323 s on 16 vCPUs (AMD EPYC).", "a search for a step's saddles with the learned potential PET-MAD (104 atoms): 2,237 s on 16 vCPUs (AMD EPYC).", "rev-vdW-DF2 search for a saddle and its ends in our DFT code, with the learned potential PET-MAD choosing the steps (104 atoms): 1,305 s on 16 vCPUs (AMD EPYC).", "rev-vdW-DF2 relaxation of a slab in our DFT code (96 atoms): 72 s on 16 vCPUs (AMD EPYC).", "rev-vdW-DF2 single point on a slab in our DFT code, with a search for lower electronic states, 3 runs (96 to 104 atoms): 88 to 1,200 s each on 16 vCPUs (AMD EPYC, Intel Xeon).", "r²SCAN+rVV10 single point on a slab in our DFT code, with a search for lower electronic states, 2 runs (96 to 104 atoms): 280 to 561 s each on 16 vCPUs (AMD EPYC, Intel Xeon).", "optB88-vdW single point on a slab in our DFT code, with a search for lower electronic states, 2 runs (96 to 104 atoms): 90 to 127 s each on 16 vCPUs (AMD EPYC, Intel Xeon).", "RPBE single point on a slab in our DFT code, with a search for lower electronic states, 2 runs (96 to 104 atoms): 103 to 240 s each on 16 vCPUs (Intel Xeon).", "searches for saddles and their ends with a learned potential, and not DFT (104 atoms): 43 s on one shared H100.", "rev-vdW-DF2 force constants of an adsorbate by finite differences in our DFT code, 2 runs (104 atoms): 689 to 1,134 s each on 16 vCPUs (AMD EPYC, Intel Xeon)."]}